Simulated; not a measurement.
{"series": "Defects on In's site in InP, at a charge of −1, as scatterers of heat", "what_changes": "the guest", "about": "These values are gathered from the members' own records, and the series may have further members that aren't given here. A pair of members is compared in the methods that have both. The methods disagree on it if two put it in opposite orders, each by more than any stated margin, and it's otherwise too close to tell if one is within that margin. Signs are counted likewise. A percentage is null where the mean size is within the margin. Agreement between methods doesn't show that they're right.", "quantities": [{"quantity": "the thermal resistivity that 1e20 defects per cm³ add at 300 K, in m K/kW", "methods_and_checks": ["Each value is from VASP's force constants in that method, our T-matrix for one defect, and phono3py's Boltzmann equation, with our own sum over the three lowest branches. HSE06 and PBEsol take part of their force constants from r²SCAN, so the three aren't independent. Scattering by free carriers is left out, and for dopants that give them the measured added resistivity is typically four times r²SCAN's. For other impurities r²SCAN's is typically off by a factor of 1.6, either way. Both missed our pass mark of 1.5. Defects nearly always lower the conductivity, so the tally of signs says little here."], "members": [{"member": "Be", "r²SCAN": 17.1, "HSE06": 15.6, "PBEsol": 18.5}, {"member": "C", "note": "It's rough in every method, for a reason that its own record gives. In r²SCAN the guest has moved 0.9 Å off the site of the In that it replaces, so it isn't a plain substitution.", "r²SCAN": 34.8, "HSE06": 32.3, "PBEsol": 39.9}, {"member": "Mg", "r²SCAN": 15.0, "HSE06": 14.4, "PBEsol": 16.8}, {"member": "Ca", "r²SCAN": 28.9, "HSE06": 26.1, "PBEsol": 34.4}, {"member": "Mn", "r²SCAN": 11.5, "HSE06": 10.6, "PBEsol": 14.2}, {"member": "Fe", "r²SCAN": 12.2}, {"member": "Co", "r²SCAN": 11.9, "HSE06": 10.1, "PBEsol": 14.4}, {"member": "Ni", "r²SCAN": 40.7}, {"member": "Sr", "r²SCAN": 31.8, "HSE06": 27.9, "PBEsol": 37.2}, {"member": "Cd", "r²SCAN": 6.82, "HSE06": 6.07, "PBEsol": 6.29}, {"member": "Ba", "note": "It's rough in r²SCAN, for a reason that its own record gives.", "r²SCAN": 40.5}, {"member": "Pt", "note": "It's rough in r²SCAN and HSE06, for a reason that its own record gives.", "r²SCAN": 33.0, "HSE06": 32.7}], "agreement": {"all methods": {"on_each_member's_sign": {"agree": 9, "disagree": 0}, "on_each_pair's_order": {"agree": 34, "disagree": 2}}, "HSE06 against r²SCAN": {"on_each_member's_sign": {"agree": 9, "disagree": 0}, "on_each_pair's_order": {"agree": 34, "disagree": 2}, "mean_difference": -1.67, "mean_absolute_difference_as_percent_of_the_mean_size": 7.9, "mean_absolute_difference_in_changes_between_members_as_percent_of_their_mean_size": 11.0}, "PBEsol against r²SCAN": {"on_each_member's_sign": {"agree": 8, "disagree": 0}, "on_each_pair's_order": {"agree": 28, "disagree": 0}, "mean_difference": 2.98, "mean_absolute_difference_as_percent_of_the_mean_size": 15.8, "mean_absolute_difference_in_changes_between_members_as_percent_of_their_mean_size": 20.6}}}, {"quantity": "the fall in the conductivity, as a mean over directions, at 300 K with 1e20 defects per cm³, in per cent", "methods_and_checks": ["Each value is from VASP's force constants in that method, our T-matrix for one defect, and phono3py's Boltzmann equation, with our own sum over the three lowest branches. HSE06 and PBEsol take part of their force constants from r²SCAN, so the three aren't independent. Scattering by free carriers is left out, and for dopants that give them the measured added resistivity is typically four times r²SCAN's. For other impurities r²SCAN's is typically off by a factor of 1.6, either way. Both missed our pass mark of 1.5. Defects nearly always lower the conductivity, so the tally of signs says little here."], "members": [{"member": "Be", "r²SCAN": 52.0, "HSE06": 52.2, "PBEsol": 49.2}, {"member": "C", "note": "It's rough in every method, for a reason that its own record gives. In r²SCAN the guest has moved 0.9 Å off the site of the In that it replaces, so it isn't a plain substitution.", "r²SCAN": 68.8, "HSE06": 69.4, "PBEsol": 67.7}, {"member": "Mg", "r²SCAN": 48.8, "HSE06": 50.2, "PBEsol": 46.9}, {"member": "Ca", "r²SCAN": 64.7, "HSE06": 64.7, "PBEsol": 64.3}, {"member": "Mn", "r²SCAN": 42.1, "HSE06": 42.6, "PBEsol": 42.6}, {"member": "Fe", "r²SCAN": 43.6}, {"member": "Co", "r²SCAN": 43.1, "HSE06": 41.4, "PBEsol": 43.0}, {"member": "Ni", "r²SCAN": 72.1}, {"member": "Sr", "r²SCAN": 66.8, "HSE06": 66.2, "PBEsol": 66.1}, {"member": "Cd", "r²SCAN": 30.2, "HSE06": 29.9, "PBEsol": 24.8}, {"member": "Ba", "note": "It's rough in r²SCAN, for a reason that its own record gives.", "r²SCAN": 72.0}, {"member": "Pt", "note": "It's rough in r²SCAN and HSE06, for a reason that its own record gives.", "r²SCAN": 67.7, "HSE06": 69.6}], "agreement": {"margin": 1.0, "all methods": {"on_each_member's_sign": {"agree": 9, "disagree": 0}, "on_each_pair's_order": {"agree": 33, "disagree": 0, "too_close_to_tell": 3}}, "HSE06 against r²SCAN": {"on_each_member's_sign": {"agree": 9, "disagree": 0}, "on_each_pair's_order": {"agree": 33, "disagree": 0, "too_close_to_tell": 3}, "mean_difference": 0.222, "mean_absolute_difference_as_percent_of_the_mean_size": 1.5, "mean_absolute_difference_in_changes_between_members_as_percent_of_their_mean_size": 7.7}, "PBEsol against r²SCAN": {"on_each_member's_sign": {"agree": 8, "disagree": 0}, "on_each_pair's_order": {"agree": 27, "disagree": 0, "too_close_to_tell": 1}, "mean_difference": -1.49, "mean_absolute_difference_as_percent_of_the_mean_size": 3.1, "mean_absolute_difference_in_changes_between_members_as_percent_of_their_mean_size": 12.9}}}, {"quantity": "the guest's mean stiffness against being moved alone, as a change in per cent from that of the atom that it replaces", "methods_and_checks": ["Each value is from VASP's force constants in that method, our T-matrix for one defect, and phono3py's Boltzmann equation, with our own sum over the three lowest branches. HSE06 and PBEsol take part of their force constants from r²SCAN, so the three aren't independent. Scattering by free carriers is left out, and for dopants that give them the measured added resistivity is typically four times r²SCAN's. For other impurities r²SCAN's is typically off by a factor of 1.6, either way. Both missed our pass mark of 1.5."], "members": [{"member": "Be", "r²SCAN": -37.0, "HSE06": -35.0, "PBEsol": -30.0}, {"member": "C", "note": "It's rough in every method, for a reason that its own record gives. In r²SCAN the guest has moved 0.9 Å off the site of the In that it replaces, so it isn't a plain substitution.", "r²SCAN": 60.0, "HSE06": 66.0, "PBEsol": 65.0}, {"member": "Mg", "r²SCAN": -27.0, "HSE06": -29.0, "PBEsol": -27.0}, {"member": "Ca", "r²SCAN": -22.0, "HSE06": -24.0, "PBEsol": -23.0}, {"member": "Mn", "r²SCAN": -24.0, "HSE06": -26.0, "PBEsol": -17.0}, {"member": "Fe", "r²SCAN": -17.0}, {"member": "Co", "r²SCAN": -7.0, "HSE06": -14.0, "PBEsol": 13.0}, {"member": "Ni", "r²SCAN": -22.0}, {"member": "Sr", "r²SCAN": -22.0, "HSE06": -23.0, "PBEsol": -23.0}, {"member": "Cd", "r²SCAN": -34.0, "HSE06": -34.0, "PBEsol": -30.0}, {"member": "Ba", "note": "It's rough in r²SCAN, for a reason that its own record gives.", "r²SCAN": -27.0}, {"member": "Pt", "note": "It's rough in r²SCAN and HSE06, for a reason that its own record gives.", "r²SCAN": 7.0, "HSE06": 6.0}], "agreement": {"margin": 2.0, "all methods": {"on_each_member's_sign": {"agree": 8, "disagree": 1}, "on_each_pair's_order": {"agree": 32, "disagree": 1, "too_close_to_tell": 3}}, "HSE06 against r²SCAN": {"on_each_member's_sign": {"agree": 9, "disagree": 0}, "on_each_pair's_order": {"agree": 32, "disagree": 0, "too_close_to_tell": 4}, "mean_difference": -0.778, "mean_absolute_difference_as_percent_of_the_mean_size": 9.6, "mean_absolute_difference_in_changes_between_members_as_percent_of_their_mean_size": 12.5}, "PBEsol against r²SCAN": {"on_each_member's_sign": {"agree": 7, "disagree": 1}, "on_each_pair's_order": {"agree": 24, "disagree": 0, "too_close_to_tell": 4}, "mean_difference": 5.12, "mean_absolute_difference_as_percent_of_the_mean_size": 19.3, "mean_absolute_difference_in_changes_between_members_as_percent_of_their_mean_size": 25.2}}}]}